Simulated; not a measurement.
{"formula": "PdAu5Zn6", "space_group": "Cmmm", "property": "electric field gradients and quadrupole couplings", "method": {"name": "r²SCAN", "program": "dft", "known_error": "In our tests on 74 crystals, 83 quadrupole couplings of various elements lay typically 10% from the measured ones, and within 25% four times in five, though small ones can be far off."}, "notes": ["Spin–orbit coupling is left out, which can move the gradients at and beside Au. In our tests it moved some heavy elements' by next to nothing, and Bi's in Bi₂Se₃ by over half."], "caution": "Some of these results are doubtful; see the notes after them.", "structure": {"cell": {"a": 4.442, "b": 13.359, "c": 6.201}, "sites": [["Pd", "2a", 0, 0, 0], ["Au", "2d", 0, 0, 0.5], ["Au", "4i", 0, 0.3362, 0], ["Au", "4j", 0, 0.3294, 0.5], ["Zn", "4l", 0, 0.5, 0.2479], ["Zn", "8n", 0, 0.163, 0.244]], "relaxed_in": "r²SCAN", "starting_structure": "a calculated one from the Alexandria database"}, "values": {"sites": null}, "ground_state": {"method": "r²SCAN", "program": "dft", "energy_above_hull_meV_per_atom": 7, "magnetic_order": "none"}, "notes_on_the_results": {"notes": ["The gradients are for atoms at rest. Vzz is the tensor's principal value of largest size, in 10²¹ V/m², and η its asymmetry. C_Q is the size of eQVzz/h, for ¹⁹⁷Au, which has spin 3/2 and Q = +547 mb (Stone, IAEA, INDC(NDS)-0833, 2021). A site's number counts its element's sites in the structure's order. None is given as a value, since a gradient at Au didn't settle.", "At Au1, Vzz = −8.90 along c and η = 0.01, so ¹⁹⁷Au has C_Q = 118 MHz and its NQR line at 58.8 MHz. A coarser mesh of k-points changes it by 6%.", "At Au2, Vzz = −2.21 along a and η = 0.33, so ¹⁹⁷Au has C_Q = 29.2 MHz and its NQR line at 14.9 MHz. A coarser mesh of k-points changes it by 20%.", "The gradient at Au3 didn't settle, since its Vzz of about +0.49 changes by 0.55 on a coarser mesh of k-points.", "By Löwdin's projections, Au1's d orbitals hold 9.78 electrons, and dxy + dx²−y² − (dxz + dyz)/2 − dz² is 0.00, with z along the axis of Vzz; Au2's d orbitals hold 9.79 electrons, and dxy + dx²−y² − (dxz + dyz)/2 − dz² is 0.00, with z along the axis of Vzz. These counts move charge from anions to cations, so they compare only between sites with like neighbours, and to about 0.03 electron. A positive imbalance makes Vzz more positive, but uneven p orbitals, which aren't counted, often outweigh it.", "Vzz at other sites: Pd −0.87, Zn1 −0.65 (with η = 0.99, so of unsure sign), Zn2 −0.72. Vzz at Pd is unsure, since it changes much with the k-points.", "At another element's site that isn't called unsure, a coarser mesh of k-points may change the gradient by up to a quarter, or by 0.04 × 10²¹ V/m² where it is small."]}, "run_times": {"this_property": ["r²SCAN single point with electric field gradients (12 atoms, 1,050 k-points, 800 eV cutoff): 51 s on 16 vCPUs (AMD EPYC).", "r²SCAN single point with electric field gradients (12 atoms, 480 k-points, 800 eV cutoff): 3.0 min on 4 vCPUs (Intel Xeon).", "r²SCAN single point (12 atoms, 480 k-points): 1.7 min on 4 vCPUs (Intel Xeon).", "Together these used 33 vCPU-minutes."]}}